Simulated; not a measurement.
{"formula": "Mg2NiGa8", "space_group": "P4/mmm", "property": "electric field gradients and quadrupole couplings", "method": {"name": "r²SCAN", "program": "dft", "known_error": "In our tests on 74 crystals, 83 quadrupole couplings of various elements lay typically 10% from the measured ones, and within 25% four times in five, though small ones can be far off."}, "notes": ["The gradients are for atoms at rest. Vzz is the tensor's principal value of largest size. A coupling is the size of eQVzz/h, for the isotope's tabulated quadrupole moment Q (Stone, IAEA, INDC(NDS)-0833, 2021). A site's number counts its element's sites in the structure's order."], "caution": "Some of these results are doubtful; see the notes after them.", "values": {"sites": {"Mg": {"Vzz_1e21_V_per_m2": 0.3, "asymmetry": 0.0, "isotope": "25Mg", "quadrupole_coupling_size_MHz": 1.44, "highest_NQR_line_MHz": 0.433}, "Ni": {"Vzz_1e21_V_per_m2": null}, "Ga1": {"Vzz_1e21_V_per_m2": -2.52, "asymmetry": 0.95, "Vzz_axis": "at right angles to c", "isotope": "69Ga", "quadrupole_coupling_size_MHz": 10.4, "highest_NQR_line_MHz": 5.95}, "Ga2": {"Vzz_1e21_V_per_m2": 1.7, "asymmetry": 0.0, "Vzz_axis": "along c", "isotope": "69Ga", "quadrupole_coupling_size_MHz": 7.05, "highest_NQR_line_MHz": 3.52}, "Ga3": {"Vzz_1e21_V_per_m2": 8.17, "asymmetry": 0.6, "Vzz_axis": "at right angles to c", "isotope": "69Ga", "quadrupole_coupling_size_MHz": 33.8, "highest_NQR_line_MHz": 17.9}}}, "structure": {"cell": {"a": 4.131, "c": 10.809}, "sites": [["Mg", "2g", 0, 0, 0.3089], ["Ni", "1a", 0, 0, 0], ["Ga", "2e", 0, 0.5, 0.5], ["Ga", "2h", 0.5, 0.5, 0.3028], ["Ga", "4i", 0, 0.5, 0.1232]], "relaxed_in": "r²SCAN", "starting_structure": "a calculated one from the Alexandria database"}, "ground_state": {"method": "r²SCAN", "program": "dft", "energy_above_hull_meV_per_atom": 77, "magnetic_order": "none"}, "notes_on_the_results": {"notes": ["In 10²¹ V/m², Vzz comes out as −0.3 (asymmetry 0.00) at Ni. That isn't given as a value, since it changes much with the k-points.", "By Löwdin's projections, Ga1's p orbital along the axis of Vzz holds 0.80 electrons, and the two across it 0.68 each on average; Ga2's p orbital along the axis of Vzz holds 0.67 electrons, and the two across it 0.82 each on average; Ga3's p orbital along the axis of Vzz holds 0.59 electrons, and the two across it 0.81 each on average. These counts move charge from anions to cations, so they compare only between sites with like neighbours, and to about 0.03 electron. In our tests such counts followed large changes of a gradient, but not always those of about 10%.", "At Mg, a coarser mesh of k-points may change the gradient by up to a quarter, or by 0.04 × 10²¹ V/m² where it is small.", "Where the asymmetry is near 1, Vzz's sign and axis say little."]}, "run_times": {"this_property": ["r²SCAN single point with electric field gradients (11 atoms, 968 k-points): 10 s on 16 vCPUs (AMD EPYC).", "r²SCAN single point with electric field gradients (11 atoms, 486 k-points): 23 s on 4 vCPUs (AMD EPYC).", "r²SCAN single point (11 atoms, 486 k-points): 32 s on 4 vCPUs (AMD EPYC).", "Together these used 6.3 vCPU-minutes."]}}